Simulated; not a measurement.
{"formula": "BaSnTe2", "space_group": "P4/mmm", "property": "electric field gradients and quadrupole couplings", "method": {"name": "r²SCAN+rVV10", "program": "dft", "known_error": "In our tests on 74 crystals, 83 quadrupole couplings of various elements lay typically 10% from the measured ones, and within 25% four times in five, though small ones can be far off."}, "notes": ["The gradients are for atoms at rest. Vzz is the tensor's principal value of largest size. A coupling is the size of eQVzz/h, for the isotope's tabulated quadrupole moment Q (Stone, IAEA, INDC(NDS)-0833, 2021). A site's number counts its element's sites in the structure's order.", "Spin–orbit coupling is left out, which can move the gradients at and beside Sn and Te. In our tests it moved some heavy elements' by next to nothing, and Bi's in Bi₂Se₃ by over half.", "The remaining notes are on the crystal's structure and ground state.", "Without spin–orbit coupling, a narrow gap in r²SCAN+rVV10 of a compound of Sb, Te, Hg or Tl can be too wide as well as too narrow.", "With spin–orbit coupling a gap in r²SCAN+rVV10 is usually too narrow, so it needn't be nearer the real one than the gap without."], "structure": {"cell": {"a": 4.753, "c": 6.727}, "sites": [["Ba", "1a", 0, 0, 0], ["Sn", "1d", 0.5, 0.5, 0.5], ["Te", "1b", 0, 0, 0.5], ["Te", "1c", 0.5, 0.5, 0]], "relaxed_in": "r²SCAN+rVV10", "starting_structure": "a calculated one from the Open Quantum Materials Database"}, "values": {"sites": {"Ba": {"Vzz_1e21_V_per_m2": 0.81, "asymmetry": 0.0, "Vzz_axis": "along c (towards a neighbouring Te)", "isotope": "137Ba", "quadrupole_coupling_size_MHz": 4.6, "highest_NQR_line_MHz": 2.3}, "Sn": {"Vzz_1e21_V_per_m2": 0.55, "asymmetry": 0.0}, "Te1": {"Vzz_1e21_V_per_m2": -37.8, "asymmetry": 0.0}, "Te2": {"Vzz_1e21_V_per_m2": 35.9, "asymmetry": 0.0}}}, "ground_state": {"method": "r²SCAN+rVV10", "program": "dft", "energy_above_hull_meV_per_atom": 97, "magnetic_order": "none"}, "notes_on_the_results": {"notes": ["The remaining notes are on the crystal's structure and ground state.", "Another structure of this formula, one built by analogy with a form of BaSnS₂, in space group P2_1/c, lies 72 meV per atom below the crystal."]}, "run_times": {"this_property": ["r²SCAN+rVV10 single point with electric field gradients (4 atoms, 256 k-points): 12 s on 4 vCPUs (Intel Xeon)."]}}